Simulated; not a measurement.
{"material": "amorphous Al₆₅Ti₁₉Hf₁₆ oxide", "nominal_atomic_percent": {"Al": 24.3, "Hf": 5.98, "O": 62.62, "Ti": 7.1}, "how_its_cells_were_made": "The learned potential PET-MAD-S 1.6 cooled 6 melts of about 99 atoms (starting temperature 2700 to 3400 K) at 60 to 74 K/ps, with its pressure corrected to DFT's, to 45% of their starting temperature, and then to 300 K in a few ps. VASP, in r²SCAN+rVV10 without spin, then relaxed each glass's atoms and volume at 0 K. Springs kept the hot anions from pairing. So fast a quench leaves more disorder than a real glass has, and the composition may really crystallise or unmix.", "cell": "Number 6 of 6. One cell's values scatter about the glass's.", "atoms_in_the_cell": {"Al": 24, "Hf": 6, "O": 62, "Ti": 7}, "structure": {"method": "A learned potential's quench, last relaxed in r²SCAN+rVV10 by our DFT code.", "cubic_cell_side_angstrom": 10.207, "positions_angstrom": {"Al": [[9.32, 8.87, 4.73], [0.97, 2.43, 2.01], [2.56, 9.29, 9.3], [1.53, 4.7, 4.58], [1.68, 8.08, 6.4], [0.85, 8.08, 1.82], [0.26, 0.56, 9.64], [4.03, 3.99, 7.02], [6.77, 2.77, 1.04], [1.27, 5.25, 0.55], [9.35, 3.53, 9.26], [6.79, 10.19, 2.84], [0.18, 7.87, 9.26], [1.78, 5.44, 7.76], [3.14, 7.0, 2.41], [6.37, 3.81, 5.93], [9.0, 1.01, 2.27], [1.05, 0.71, 4.86], [4.1, 1.37, 5.13], [6.49, 2.46, 8.35], [7.33, 6.84, 4.82], [5.86, 9.27, 5.07], [4.0, 5.72, 9.88], [6.68, 5.37, 8.7]], "Hf": [[3.34, 0.21, 2.46], [1.39, 2.35, 7.34], [8.27, 1.42, 5.46], [9.27, 5.7, 6.77], [7.84, 8.83, 8.01], [3.69, 3.43, 2.19]], "O": [[7.45, 5.32, 5.91], [0.01, 1.18, 1.05], [7.28, 8.59, 3.92], [3.13, 2.99, 8.33], [1.2, 8.97, 0.26], [7.61, 2.68, 9.7], [9.94, 4.78, 4.7], [1.83, 3.72, 3.07], [6.4, 7.01, 8.11], [2.96, 4.63, 0.57], [2.58, 6.07, 4.07], [9.86, 8.1, 3.15], [1.49, 8.54, 8.06], [2.58, 1.98, 1.17], [3.69, 10.08, 0.35], [1.56, 1.0, 3.22], [7.45, 4.26, 1.74], [1.52, 6.45, 1.79], [2.0, 0.79, 8.88], [0.41, 4.22, 7.8], [9.31, 0.36, 3.95], [5.8, 7.45, 5.5], [4.87, 4.98, 5.65], [6.58, 0.64, 4.54], [4.91, 2.61, 6.07], [7.7, 6.1, 3.22], [5.01, 2.63, 0.75], [9.55, 2.75, 2.87], [4.76, 7.08, 3.23], [8.18, 9.63, 1.76], [0.82, 9.2, 5.35], [5.03, 4.71, 2.79], [2.32, 4.11, 6.17], [5.18, 1.37, 8.72], [5.79, 4.08, 7.85], [10.02, 1.98, 8.64], [0.05, 1.89, 5.8], [0.2, 3.88, 0.52], [7.29, 1.57, 2.17], [4.07, 8.43, 8.84], [7.45, 2.48, 6.91], [5.72, 5.29, 10.19], [6.63, 7.44, 1.23], [9.34, 9.54, 9.08], [9.52, 7.41, 0.72], [4.24, 9.87, 4.55], [5.9, 9.41, 6.91], [5.32, 9.7, 2.04], [2.47, 1.25, 5.89], [9.12, 7.27, 8.1], [8.83, 7.36, 5.56], [4.0, 7.12, 0.77], [1.19, 6.24, 9.29], [4.11, 1.94, 3.44], [7.42, 3.24, 4.48], [2.42, 8.63, 2.6], [1.04, 6.42, 6.47], [8.46, 9.82, 6.33], [6.57, 9.3, 9.57], [8.34, 4.86, 8.54], [3.56, 5.55, 8.13], [3.42, 7.67, 6.19]], "Ti": [[6.22, 5.72, 1.9], [8.57, 4.17, 3.48], [3.74, 1.75, 9.66], [4.96, 7.92, 7.35], [4.22, 6.47, 4.85], [5.27, 8.73, 0.39], [8.34, 7.85, 2.0]]}}, "density": {"method": "The volume that VASP's r²SCAN+rVV10 gave after the learned potential's quench.", "known_error": "It was 4% from the measured density (root mean square) in 45 oxide glasses and dense films.", "g_per_cm3": 4.76}, "thermal_conductivity": {"method": "Calculated by the harmonic theory of Allen and Feldman, in r²SCAN+rVV10 without spin, by our plane-wave PAW DFT code. That relaxed the cell's atoms again at its volume, to 0.003 eV/Å, and found its force constants by perturbation theory, at 500 eV and Γ. They were interpolated to 4×4×4 wavevectors, with the long-ranged forces of the Born charges. A mode's diffusivity sums its couplings to the others by the heat flux, and we gave that sum's delta function a Gaussian's standard deviation of 1.4 meV, which is four spacings of the lower half of the modes. The modes have Bose–Einstein statistics, and the structure is frozen at every temperature. Anharmonicity, the long free paths of sound waves, any electrons' heat and a film's interfaces are left out.", "known_error": "It usually reads low, and it failed its check on films. For about 55 bulk oxide glasses at room temperature, it gave a median 0.8 of the measured value, and 0.65 to 1.1 for eight in ten. About a quarter of those were measured as diffusivities, which we multiplied by our own heat capacities. For 19 oxide and nitride films the median was 0.8 too, but that range was 0.5 to 1.6, and it predicted the changes between one laboratory's films no better than assuming none. In–Zn and In–Ga–Zn oxides read 0.45 to 0.75, and no oxide of Hf or Zr could be checked. Other temperatures are nearly unchecked, and the cold values can be much lower still, as Si₃N₄'s was at 100 K.", "at_300_k_w_per_m_k": 1.18, "along_x_y_and_z_at_300_k_w_per_m_k": [1.25, 1.12, 1.18], "by_temperature_w_per_m_k": {"100 K": 0.442, "150 K": 0.706, "200 K": 0.914, "250 K": 1.07, "300 K": 1.18, "400 K": 1.33, "500 K": 1.42, "600 K": 1.47}}, "dielectric_response": {"method": "Perturbation theory in r²SCAN+rVV10 by our DFT code, on a shifted 2×2×2 mesh, with the ions' part from the harmonic modes at Γ. One soft mode can dominate that part in a cell.", "known_error": "These weren't themselves checked against measurements. In 356 oxide cells both constants were a median 2% above those of a method in VASP, whose static constant erred by about 25% against measured oxides. That one was 1.6 to 1.8 times too high for five of nine films with much La or Zr, and only 0.4 to 0.6 of the four highest measured constants, those of Nb₂O₅, SrTa₂O₆, LaLuO₃ and a bismuth borate.", "electronic_dielectric_constant": 3.67, "static_dielectric_constant": 13.1, "mean_born_charges_e": {"Al": 3.0, "Hf": 4.86, "O": -2.12, "Ti": 4.31}}, "run_times": ["r²SCAN+rVV10 relaxation, perturbation theory with a field and Allen–Feldman sums in our DFT code (99 atoms): 415 s on 16 vCPUs (AMD EPYC)."]}